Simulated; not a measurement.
{"formula": "ScPtGe", "space_group": "Pnma", "property": "surface energy and work function", "of": {"face": "(0 0 1)", "termination": "Sc, with PtGe at 0.86 Å beneath it as cut"}, "method": {"name": "r²SCAN on a slab", "program": "dft", "known_error": "In our r²SCAN tests, work functions were 0.2 eV too low on average and up to 0.7 (37 faces of 16 crystals), and five elements' mean surface energies within 21% of measurement; compounds' are untested."}, "notes": ["The surface stress is rough: in our test on one face of a metal, it went from 0.8 to 1.9 N/m with the mesh and the thickness.", "The cut breaks 21.4 Sc–Ge (2.90 to 3.16 Å), 21.4 Sc–Pt (2.97 to 3.14 Å), 7.1 Pt–Ge (2.50 Å) and 7.1 Sc–Sc (3.39 Å) bonds per nm², for the two new faces together.", "The slab is bare and stoichiometric. A learned potential (PET-OMat) chose its cut and starting positions, from which r²SCAN relaxed it. A reconstruction may have been missed, and no other thickness was tried.", "The values leave out spin–orbit coupling."], "caution": "The crystal's structure or ground state is in some doubt; see the notes after the results.", "values": {"surface_energy_J_per_m2": 1.81, "work_function_eV": 3.49, "tensile_surface_stress_averaged_over_directions_N_per_m": 1.0, "outer_atoms_move_out_from_slab_middle_A": {"Sc": -0.34}}, "structure": {"cell": {"a": 6.64, "b": 4.219, "c": 7.435}, "sites": [["Sc", "4c", 0.0016, 0.25, 0.2038], ["Pt", "4c", 0.2943, 0.25, 0.9167], ["Ge", "4c", 0.1943, 0.25, 0.5927]], "relaxed_in": "r²SCAN", "starting_structure": "a calculated one from the Materials Project", "slab": {"atoms": 24, "thickness_A": 14.9, "surface_cell": {"a": 4.22, "b": 6.64, "gamma": 90.0}}}, "ground_state": {"method": "r²SCAN", "program": "dft", "energy_above_hull_meV_per_atom": 0, "magnetic_order": "none"}, "notes_on_the_results": {"notes": ["The remaining notes are on the crystal's structure and ground state.", "Learned potentials relaxed some other structures of this formula and put them higher, and DFT didn't calculate them, so one may still be lower."]}, "run_times": {"this_property": ["The learned potential PET-OMat, first guess at the structure, which DFT may not use (12 atoms): 9 s on 4 vCPUs (AMD EPYC).", "The learned potential PET-OMat, screening and relaxations of candidate slabs, 3 runs (at most 112 atoms): from 47 s (1 face) to 3.4 min (14 faces) on 16 vCPUs, summing to 5.1 min.", "r²SCAN relaxation in a fixed cell, 5 runs (cell with vacuum): from 29 s (24 atoms, 45 k-points, 6 steps) to 87 s (24 atoms, 45 k-points, 9 steps) on 16 vCPUs (AMD EPYC), summing to 5.1 min.", "r²SCAN single point, 9 runs: from 16 s (12 atoms, 1,053 k-points) to 67 s (48 atoms, 56 k-points, cell with vacuum) on 16 vCPUs (AMD EPYC), summing to 5.6 min.", "Together these used 4.2 vCPU-hours.", "These runs were for 5 cuts of its faces together."]}}